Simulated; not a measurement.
{"formula": "ZnPt3O8", "space_group": "R-3m", "property": "relaxed structure and formation energy", "method": {"name": "r²SCAN+rVV10", "program": "our DFT code", "known_error": "On layered crystals in our tests, it missed measured formation enthalpies by 0.08 eV per atom and volumes by 1.9% on average. Its competing phases and elements may have used any of our builds. Put on one zero, their energies agreed within 0.13 meV per atom in nine of ten, but about one magnetic run in fifty ended in another state."}, "notes": ["A learned potential took the relaxation's first steps, and DFT finished it. No distortion of lower symmetry was looked for, except any that an order of spins or orbitals brings, so the crystal may be unstable against one.", "The values with spin–orbit coupling rest on a further run, with no atom moved and the spins started along c. All the others leave it out. In our tests on six compounds, our DFT code and VASP differed by 0.01 eV per atom on average in the coupling's effect on the formation energy.", "The hull is built from a list of measured and predicted phases of these elements, in the same method. Most of those were relaxed by a learned potential and then loosely by DFT, which in a few left the potential's cell as it was.", "In our tests the cohesive energies of 22 transition metals missed by 0.4 eV per atom on average, and a compound carries its elements' errors in proportion.", "The states at the Fermi level are averaged over about 0.1 eV.", "A label such as O1 counts that element's sites, in the structure's order.", "The formation energy is relative to hcp Zn, fcc Pt and O₂ molecules.", "Our list of phases has no other structure of this formula, so none was compared.", "Without a U, r²SCAN+rVV10 can turn an insulating oxide or halide with moments into a metal.", "r²SCAN+rVV10 can give a metal moments that are too large, or that the real one lacks, and can choose the wrong order."], "structure": {"cell": {"a": 6.211, "c": 12.484}, "sites": [["Zn", "3a", 0, 0, 0], ["Pt", "9e", 0.5, 0, 0], ["O", "6c", 0, 0, 0.2561], ["O", "18h", 0.1599, 0.8401, 0.593]], "relaxed_in": "r²SCAN+rVV10", "before_relaxation": {"source": "a calculated one from the Alexandria database", "space_group": "R-3m", "cell": {"a": 6.313, "c": 14.264}, "sites": [["Zn", "3a", 0, 0, 0], ["Pt", "9e", 0.5, 0, 0], ["O", "6c", 0, 0, 0.2649], ["O", "18h", 0.1595, 0.8405, 0.6013]]}}, "values": {"formation_energy_eV_per_atom": -0.636, "energy_above_hull_meV_per_atom": 160, "cohesive_energy_eV_per_atom": 4.21, "band_gap_eV": 0.0, "states_at_fermi_level_per_eV_per_atom": 0.26, "unenhanced_sommerfeld_coefficient_mJ_per_K2_per_mol_of_atoms": 0.62, "density_g_per_cm3": 9.3, "volume_Å3_per_atom": 11.58, "magnetic_order": "ferromagnetic", "kind_of_order_is_decided_in_this_method": true, "net_moment_μB_per_formula_unit": 2.0, "formation_energy_with_spin_orbit_eV_per_atom": -0.661, "band_gap_with_spin_orbit_eV": 0.0, "states_at_fermi_level_with_spin_orbit_per_eV_per_atom": 0.28, "dimensions_of_bonding": 2, "is_polar": false, "nearest_neighbours_Å": {"Pt–O": 1.98, "Zn–O": 2.08}, "neighbours": {"Zn": "6 O at 2.08 Å [ZnO₆ octahedron, angles 78 to 102°]", "Pt": "6 O (4 at 1.98 and 2 at 2.04 Å) [PtO₆ octahedron, angles 79 to 101°]", "O1": "3 Pt at 2.04 Å", "O2": "2 Pt at 1.98 Å and 1 Zn at 2.08 Å"}, "shortest_distances_of_other_pairs_Å": {"Zn–Pt": 3.11, "Pt–Pt": 3.11}, "lowest_mixture_of_other_formulas": [{"formula": "PtO2", "space_group": "Pnnm", "share_of_atoms": 0.625, "formation_energy_eV_per_atom": -0.671, "structure_is_from": "the Materials Project"}, {"formula": "Zn2PtO4", "space_group": "P4_322", "share_of_atoms": 0.292, "formation_energy_eV_per_atom": -1.27, "structure_is_by_analogy": true}, {"formula": "O2", "space_group": "C2/m", "share_of_atoms": 0.083, "formation_energy_eV_per_atom": -0.068, "structure_is_from": "the Materials Project"}], "energy_above_that_mixture_meV_per_atom": 160}, "notes_on_the_results": {"notes": ["Through its 6 O, Zn shares edges with 6 Pt. Through its 6 O, Pt shares edges with 2 Zn and 4 Pt.", "The strongest bonds, judged by their lengths, form layers, and the shortest contact between those is O–O at 2.89 Å."]}, "run_times": {"relaxation_and_ground_state": ["The learned potential PET-MAD, first guess at the structure, which DFT may not use (12 atoms): 9 s on 4 vCPUs (AMD EPYC).", "Our DFT code, r²SCAN+rVV10 single point, 5 runs (12 atoms): from 10 s (4×4×4 k-mesh, spin-polarised) to 15 s (243 k-points, spin-polarised, light settings) on 4 vCPUs (AMD EPYC), summing to 62 s.", "Our DFT code, r²SCAN+rVV10 single point, 11 runs (spin-polarised, light settings): from 6 s (12 atoms, 243 k-points) to 22 s (24 atoms, 108 k-points) on 16 vCPUs (AMD EPYC), summing to 2.5 min.", "Our DFT code, r²SCAN+rVV10 relaxation, 3 runs (spin-polarised): from 15 s (12 atoms, 676 k-points, 4 steps) to 32 s (24 atoms, 338 k-points, 6 steps) on 16 vCPUs (AMD EPYC), summing to 64 s.", "Our DFT code, r²SCAN+rVV10 single point with band energies, 2 runs (12 atoms, 676 k-points, spin-polarised): 12 s (bands at 40 k-points) and 20 s (bands at 189 k-points) on 16 vCPUs (AMD EPYC).", "Our DFT code, r²SCAN+rVV10 single point with density of states (12 atoms, 175 k-points, 1,400-point k-mesh for the density of states, spin-polarised): 11 s on 16 vCPUs (AMD EPYC).", "Our DFT code, r²SCAN+rVV10+SOC single point with density of states (12 atoms, 175 k-points, 1,400-point k-mesh for the density of states): 30 s on 16 vCPUs (AMD EPYC).", "Together these used 82 vCPU-minutes."]}}